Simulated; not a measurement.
{"subject": "A step of wet etching: the Si–Ge bond of Si(GeH₃)(OH)F–GeH₃, attacked in water by HO₂⁻, as an oxidant, with 3 further water molecules", "context": "The cluster is a free molecule that stands for one site of SiGe, with no lattice to hold it. The etchant is met in the SC-1 clean. Clusters and etchants are crossed systematically, so this needn't be a workable etch, and one step's rate isn't a film's etch rate.", "cluster_smiles": "O[Si:1](F)([GeH3])[GeH3:2]", "etchant_smiles": "[O-:3][OH:4]", "numbered_atoms": "1 is the centre, 2 leaves it, and 3 or an atom like it attacks, and parts from 4. Protons on N, O, S and halogens are free to move, so the names are of the starting forms.", "total_charge": -1, "method": {"search": "A learned potential (OrbMol-v2), with a correction for the solvent that we fitted to DFT, searched at random for the complexes, intermediates and saddles, with protons passing directly or by way of the other molecules. It kept only paths on which the named etchant breaks the named bond, though a water may bind the centre too, and which leave the cluster's other bonds whole. So an attack by another of the molecules, on another bond or on a capping group may be faster. Most of that search ran on a quicker network that we taught to copy the potential, which then refined the lowest. All structures are closed shells, so no path by way of radicals, or of the solid's own electrons and holes, was searched.", "structures_and_vibrations": "B3LYP-D4 in PySCF, in a C-PCM continuum of water with SMD's radii (but at least 2 Å for metals), then converged the lowest candidates, followed each saddle downhill to both its ends by relaxations in short steps, and gave the vibrations, by differences of its forces. Its basis is def2-SVP on H to F, and def2-TZVP on heavier atoms without the main groups' f functions, with diffuse functions on N, chalcogens and halogens. Every structure, vibration and energy here is from DFT or beyond. ", "energies": "Final energies are single points by PySCF, in the def2-TZVPD basis with density fitting, in SMD's continuum of water at 25 °C, with SMD18's radii for Br and I and at least 2 Å for each metal. Elements past Kr have def2's scalar-relativistic core potentials, and there is no other relativity, no spin–orbit coupling and no counterpoise correction. The second continuum is C-PCM, with 1.2 times the van der Waals radii (1.32 Å for H, and at least 2.4 Å for metals) and no surface tensions. The values in a vacuum are on the same structures. There most ions with two or more negative charges don't bind their last electrons, which only the basis holds in. CCSD(T) is a composite estimate of its basis limit in a vacuum, with ωB97M-V's solvation energy added: Hartree–Fock in quadruple zeta, MP2's correlation extrapolated from triple and quadruple zeta (both by PySCF), and Psi4's DLPNO-CCSD(T) less its local MP2 in triple zeta, with its normal cut-offs, but for a tight one on pairs and looser ones on triples. The bases are jun-cc-pV(n+d)Z for H, B to F and Al to Cl, cc-pwCVnZ for the d block, and aug-cc-pwCVnZ less its highest diffuse shell for the heavier p block, with core potentials from Cu on. The d block's outer cores and the heavier p block's d shells are correlated, and other cores are frozen. On 14 small reactions of ours, the local approximation was 0.014 eV (0.6% of their mean size) from canonical CCSD(T) on average, and at most 0.04 eV (3%), and bound every complex a little too weakly.", "charges_and_bond_orders": "Charges, Wiberg's bond orders (both in intrinsic atomic orbitals) and frontier levels are ωB97M-V's in SMD. Atoms are numbered by their lines in that point's own structure, and angles are in degrees.", "free_energies": "A free energy adds to each method's energy the zero-point and thermal terms of a rigid rotor and harmonic oscillator, with Grimme's free-rotor entropy for soft modes, at 1 mol/L. Each state is the lowest arrangement that was found for it, with no symmetry number or entropy of conformers, so values are for one bond. Changes of conformer and of hydrogen bonds, the moves of protons away from an intermediate's centre or within the reactants' and products' complexes, and a metal's uptake of water are all taken to be fast.", "barriers_and_rates": "The barrier is the largest rise in free energy along the path, from the separate reactants, their complex, or any intermediate that is reached before that rise's top. B3LYP-D4, with estimated thermal terms, judges which minima off the path are so reached. But where such a minimum seemed deep enough to raise the barrier, and its way in lay within about 30 kJ/mol of that top, ωB97M-V at 25 °C settles it for all methods. Every method's barrier is along the path that is lowest by ωB97M-V, which needn't be its own lowest. Rates are Eyring's, with no tunnelling or recrossing. The continuum is that of pure water at 25 °C at every temperature, which is a rough stand-in for a hot or concentrated bath, and its own entropy is counted in the energy. Bringing molecules together costs a gas's entropy here, so a barrier from the separate reactants probably grows too fast with temperature, by roughly 15 kJ/mol in 100 K, and these rates give no reliable activation energy."}, "known_errors": "These calculations missed their check against measurements, in every method. On 31 measured rates of molecules in water, ωB97M-V's barriers are 13 kJ/mol (17%) off on average, which is over a hundredfold in rate. It orders 49 of 53 clearly different pairs of molecules' rates rightly, but its differences are about as far off as the measured ones are large. Against 19 etch rates of Si, Ge and their compounds, each taken as one site's barrier, it's 27 kJ/mol (30%) off, and orders only 16 of 21 clear pairs rightly, so it doesn't predict selectivities. Its 22 activation energies are 30 kJ/mol (51%) too low on average. No molecule tested an oxidation, fluoride's attack on Si, or any bond of Si or Ge but Si–O, and nothing tested HfO₂, ZrO₂, a low-k film or any III–V compound but AlN. For bonds of Ge, ωB97M-V rightly makes SiGe slower than Si in TMAH, but with a barrier 40 kJ/mol (46%) too high. That of Ge in H₂O₂ is 57 (83%) too high, which wrongly makes it slower than Si there, though it really etches far faster. In our oxidations by peroxides, ωB97M-V is on average 14 kJ/mol (about 12% of the barrier) above CCSD(T) at 100 highest saddles whose O–O is over 1.7 Å, by up to 49, but on average level with it at 292 shorter ones. So a barrier with a long O–O is probably too high, and its choice between two mechanisms with unlike O–O lengths is unreliable. The products' complex is the lowest oxidised form that was found, which may lie further steps beyond the last saddle. In our own tests, three new searches in place of the one, with an earlier and less thorough way of following them up, moved 102 barriers by 4 kJ/mol (6%) on average, 13 of them by over 10, and by at most 26. Converging and vibrating the structures again in a triple-zeta basis on every atom moved 21 smaller cases' barriers by 1.2 kJ/mol (1.4%) on average, and by at most 4. The forces leave out the grid's response. Adding it, on a finer grid, moved 34 structures' free energies by 0.3 kJ/mol on average (0.4% of a typical barrier), and by at most 3.", "separate_reactants": {"about": "The zero of every level is the cluster alone at 1 mol/L, and the etchant together with its waters at 1 mol/L, each in the continuum. The etchant's waters are arranged as in a further search, for forms with fewer hydrogen bonds, whose softer vibrations lower the free energy. ", "cluster": {"centre": "Si2", "centre's_charge": 1.18, "centre's_neighbours": [{"atoms": "Si2–Ge5", "group": "GeH₃, which leaves", "length_ang": 2.391, "bond_order": 0.94, "charge": 0.19}, {"atoms": "Si2–O1", "group": "OH", "length_ang": 1.651, "bond_order": 0.79, "charge": -0.9, "hydrogen_bonds_accepted": 0, "angle_from_the_leaving_atom": 107}, {"atoms": "Si2–F3", "group": "F", "length_ang": 1.643, "bond_order": 0.59, "charge": -0.6, "hydrogen_bonds_accepted": 0, "angle_from_the_leaving_atom": 107}, {"atoms": "Si2–Ge4", "group": "GeH₃", "length_ang": 2.397, "bond_order": 0.93, "charge": 0.17, "angle_from_the_leaving_atom": 117}], "highest_filled_eV": -9.222, "lowest_empty_eV": 0.92}, "etchant_with_its_waters": {"molecules": "HO₂⁻ + 3 H₂O", "highest_filled_eV": -8.871, "imaginary_modes_counted_as_real_per_cm": ["54i"]}}, "mechanism": "oxidation in several steps", "lowest_path_found": [{"point": "the reactants' complex", "molecules": "Ge₂SiH₆OF⁻ + H₂O₂ + 3 H₂O", "free_energy_at_25_C_kJ_per_mol": {"ωB97M-V": -10.8, "PBE0-D3(BJ)": -14.0, "r²SCAN-D4": -16.7, "LC-ωPBE-D3(BJ)": -8.6, "ωB97M-V in C-PCM": -16.7}, "energy_without_thermal_terms_by_ωB97M-V_kJ_per_mol": -83.4, "centre": "Si2", "centre's_charge": 1.19, "centre's_neighbours": [{"atoms": "Si2–Ge5", "group": "GeH₃, which leaves", "length_ang": 2.406, "bond_order": 0.9, "charge": 0.13}, {"atoms": "Si2–O1", "group": "O", "length_ang": 1.598, "bond_order": 0.95, "charge": -1.02, "hydrogen_bonds_accepted": 3, "angle_from_the_leaving_atom": 114}, {"atoms": "Si2–F3", "group": "F", "length_ang": 1.656, "bond_order": 0.57, "charge": -0.61, "hydrogen_bonds_accepted": 0, "angle_from_the_leaving_atom": 104}, {"atoms": "Si2–Ge4", "group": "GeH₃", "length_ang": 2.405, "bond_order": 0.89, "charge": 0.13, "angle_from_the_leaving_atom": 113}], "imaginary_modes_counted_as_real_per_cm": ["12i"]}, {"point": "saddle 1", "what": "Between the two ends of its descents, Si2–O8 forms, H11 moves from O6 to O1 and H19 moves from O8 to O6.", "unstable_mode_per_cm": "346i", "that_mode_mostly_changes": ["O6–H19", "O8–H19"], "free_energy_at_25_C_kJ_per_mol": {"ωB97M-V": 31.0, "PBE0-D3(BJ)": 30.8, "r²SCAN-D4": 23.9, "LC-ωPBE-D3(BJ)": 33.9, "ωB97M-V in C-PCM": 23.4}, "energy_without_thermal_terms_by_ωB97M-V_kJ_per_mol": -37.6, "centre": "Si2", "centre's_charge": 1.19, "centre's_neighbours": [{"atoms": "Si2–Ge5", "group": "GeH₃, which leaves", "length_ang": 2.398, "bond_order": 0.91, "charge": 0.15}, {"atoms": "Si2–O1", "group": "OH", "length_ang": 1.678, "bond_order": 0.73, "charge": -0.9, "hydrogen_bonds_accepted": 1, "angle_from_the_leaving_atom": 118}, {"atoms": "Si2–F3", "group": "F", "length_ang": 1.709, "bond_order": 0.49, "charge": -0.65, "hydrogen_bonds_accepted": 0, "angle_from_the_leaving_atom": 96}, {"atoms": "Si2–Ge4", "group": "GeH₃", "length_ang": 2.393, "bond_order": 0.91, "charge": 0.16, "angle_from_the_leaving_atom": 122}, {"atoms": "Si2–O8", "group": "OH₂", "length_ang": 2.1, "bond_order": 0.3, "charge": -0.8, "hydrogen_bonds_accepted": 0, "angle_from_the_leaving_atom": 87}], "other_changing_bonds": [{"atoms": "O6–H11", "length_ang": 1.758, "bond_order": 0.1}, {"atoms": "O6–H19", "length_ang": 1.293, "bond_order": 0.35}, {"atoms": "O8–H19", "length_ang": 1.135, "bond_order": 0.5}]}, {"point": "intermediate 1", "what": "an adduct", "molecules": "Ge₂SiH₈O₂F⁻ + H₂O₂ + 2 H₂O", "free_energy_at_25_C_kJ_per_mol": {"ωB97M-V": -12.5, "PBE0-D3(BJ)": -7.9, "r²SCAN-D4": -12.8, "LC-ωPBE-D3(BJ)": -1.9, "ωB97M-V in C-PCM": -22.7}, "energy_without_thermal_terms_by_ωB97M-V_kJ_per_mol": -95.9, "centre": "Si2", "centre's_charge": 1.31, "centre's_neighbours": [{"atoms": "Si2–Ge5", "group": "GeH₃, which leaves", "length_ang": 2.418, "bond_order": 0.84, "charge": 0.09}, {"atoms": "Si2–O1", "group": "OH", "length_ang": 1.688, "bond_order": 0.71, "charge": -0.91, "hydrogen_bonds_accepted": 0, "angle_from_the_leaving_atom": 122}, {"atoms": "Si2–F3", "group": "F", "length_ang": 1.822, "bond_order": 0.38, "charge": -0.63, "hydrogen_bonds_accepted": 1, "angle_from_the_leaving_atom": 86}, {"atoms": "Si2–Ge4", "group": "GeH₃", "length_ang": 2.488, "bond_order": 0.76, "charge": 0.02, "angle_from_the_leaving_atom": 96}, {"atoms": "Si2–O8", "group": "OH", "length_ang": 1.692, "bond_order": 0.68, "charge": -0.89, "hydrogen_bonds_accepted": 1, "angle_from_the_leaving_atom": 117}], "imaginary_modes_counted_as_real_per_cm": ["33i"]}, {"point": "saddle 2", "what": "Between the two ends of its descents, Si2–Ge5 breaks.", "unstable_mode_per_cm": "47i", "that_mode_mostly_changes": ["Si2–Ge5"], "free_energy_at_25_C_kJ_per_mol": {"ωB97M-V": -5.1, "PBE0-D3(BJ)": 2.8, "r²SCAN-D4": -1.0, "LC-ωPBE-D3(BJ)": 18.5, "ωB97M-V in C-PCM": -16.0}, "energy_without_thermal_terms_by_ωB97M-V_kJ_per_mol": -77.0, "centre": "Si2", "centre's_charge": 1.54, "centre's_neighbours": [{"atoms": "Si2–Ge5", "group": "GeH₃, which leaves", "length_ang": 3.343, "bond_order": 0.17, "charge": -0.38}, {"atoms": "Si2–O1", "group": "OH", "length_ang": 1.66, "bond_order": 0.72, "charge": -0.87, "hydrogen_bonds_accepted": 1, "angle_from_the_leaving_atom": 80}, {"atoms": "Si2–F3", "group": "F", "length_ang": 1.644, "bond_order": 0.57, "charge": -0.59, "hydrogen_bonds_accepted": 1, "angle_from_the_leaving_atom": 176}, {"atoms": "Si2–Ge4", "group": "GeH₃", "length_ang": 2.375, "bond_order": 0.92, "charge": 0.17, "angle_from_the_leaving_atom": 79}, {"atoms": "Si2–O9", "group": "OH", "length_ang": 1.658, "bond_order": 0.72, "charge": -0.87, "hydrogen_bonds_accepted": 1, "angle_from_the_leaving_atom": 80}]}, {"point": "intermediate 2", "what": "an intermediate with the bond broken and a new group on the centre", "molecules": "GeSiH₅O₂F + H₂O₂ + GeH₃⁻ + 2 H₂O", "free_energy_at_25_C_kJ_per_mol": {"ωB97M-V": -22.6, "PBE0-D3(BJ)": -18.2, "r²SCAN-D4": -26.1, "LC-ωPBE-D3(BJ)": 2.0, "ωB97M-V in C-PCM": -32.8}, "energy_without_thermal_terms_by_ωB97M-V_kJ_per_mol": -96.0, "centre": "Si2", "centre's_charge": 1.61, "centre's_neighbours": [{"atoms": "Si2–Ge5", "group": "GeH₃, which leaves", "length_ang": 5.495, "bond_order": 0, "charge": -0.35}, {"atoms": "Si2–O1", "group": "OH", "length_ang": 1.634, "bond_order": 0.78, "charge": -0.91, "hydrogen_bonds_accepted": 1, "angle_from_the_leaving_atom": 61}, {"atoms": "Si2–F3", "group": "F", "length_ang": 1.627, "bond_order": 0.6, "charge": -0.59, "hydrogen_bonds_accepted": 0, "angle_from_the_leaving_atom": 130}, {"atoms": "Si2–Ge4", "group": "GeH₃", "length_ang": 2.377, "bond_order": 0.91, "charge": 0.14, "angle_from_the_leaving_atom": 121}, {"atoms": "Si2–O8", "group": "OH", "length_ang": 1.628, "bond_order": 0.79, "charge": -0.94, "hydrogen_bonds_accepted": 0, "angle_from_the_leaving_atom": 53}]}, {"point": "saddle 3", "what": "Between the two ends of its descents, Ge5–O6 forms, O6–O7 breaks and H18 moves from O9 to O7.", "unstable_mode_per_cm": "524i", "that_mode_mostly_changes": ["O6–O7", "Ge5–O6"], "free_energy_at_25_C_kJ_per_mol": {"ωB97M-V": 23.3, "PBE0-D3(BJ)": 22.1, "r²SCAN-D4": -9.5, "LC-ωPBE-D3(BJ)": 61.3, "ωB97M-V in C-PCM": 10.5}, "energy_without_thermal_terms_by_ωB97M-V_kJ_per_mol": -41.8, "centre": "Si2", "centre's_charge": 1.62, "centre's_neighbours": [{"atoms": "Si2–Ge5", "group": "GeH₃, which leaves", "length_ang": 4.083, "bond_order": 0, "charge": -0.33}, {"atoms": "Si2–O1", "group": "OH", "length_ang": 1.624, "bond_order": 0.81, "charge": -0.94, "hydrogen_bonds_accepted": 0, "angle_from_the_leaving_atom": 67}, {"atoms": "Si2–F3", "group": "F", "length_ang": 1.633, "bond_order": 0.59, "charge": -0.6, "hydrogen_bonds_accepted": 0, "angle_from_the_leaving_atom": 170}, {"atoms": "Si2–Ge4", "group": "GeH₃", "length_ang": 2.385, "bond_order": 0.9, "charge": 0.13, "angle_from_the_leaving_atom": 84}, {"atoms": "Si2–O8", "group": "OH", "length_ang": 1.629, "bond_order": 0.78, "charge": -0.93, "hydrogen_bonds_accepted": 0, "angle_from_the_leaving_atom": 74}], "other_changing_bonds": [{"atoms": "Ge5–O6", "length_ang": 2.817, "bond_order": 0.17}, {"atoms": "O6–O7", "length_ang": 1.606, "bond_order": 0.86}]}, {"point": "the products' complex", "molecules": "Ge₂SiH₆O₂F⁻ + 4 H₂O", "free_energy_at_25_C_kJ_per_mol": {"ωB97M-V": -473.0, "PBE0-D3(BJ)": -455.3, "r²SCAN-D4": -468.2, "LC-ωPBE-D3(BJ)": -463.4, "ωB97M-V in C-PCM": -477.3}, "energy_without_thermal_terms_by_ωB97M-V_kJ_per_mol": -550.7, "centre": "Si2", "centre's_charge": 1.58, "centre's_neighbours": [{"atoms": "Si2–Ge5", "group": "GeH₃(O), which leaves", "length_ang": 3.198, "bond_order": 0, "charge": 0.82}, {"atoms": "Si2–O1", "group": "O", "length_ang": 1.579, "bond_order": 1.02, "charge": -1.07, "hydrogen_bonds_accepted": 2}, {"atoms": "Si2–F3", "group": "F", "length_ang": 1.649, "bond_order": 0.57, "charge": -0.61, "hydrogen_bonds_accepted": 0}, {"atoms": "Si2–Ge4", "group": "GeH₃", "length_ang": 2.39, "bond_order": 0.86, "charge": 0.08}, {"atoms": "Si2–O7", "group": "O(Ge)", "length_ang": 1.65, "bond_order": 0.71, "charge": -0.97, "hydrogen_bonds_accepted": 1}], "imaginary_modes_counted_as_real_per_cm": ["26i", "6i"]}], "barrier": {"at_25_C_kJ_per_mol": {"ωB97M-V": 45.9, "PBE0-D3(BJ)": 44.7, "r²SCAN-D4": 40.6, "LC-ωPBE-D3(BJ)": 69.9, "ωB97M-V in C-PCM": 43.3}, "range_over_the_methods_kJ_per_mol": 29.3, "that_range_as_percent_of_ωB97M-V's_barrier": 64, "by_ωB97M-V_it_runs": "from intermediate 2 to saddle 3", "its_parts_by_ωB97M-V_kJ_per_mol": {"energy_in_a_vacuum": 77.3, "the_continuum": -23.0, "zero_point_energy": -8.3, "thermal_enthalpy": 0.9, "minus_T_times_entropy": -0.8}, "the_same_rise_by_the_structures'_B3LYP-D4_kJ_per_mol": 30.5}, "rates": [{"celsius": 25, "barrier_by_ωB97M-V_kJ_per_mol": 45.9, "log10_of_the_rate_per_second_with_1_mol_per_L_of_etchant": {"ωB97M-V": 4.7, "PBE0-D3(BJ)": 5.0, "r²SCAN-D4": 5.7, "LC-ωPBE-D3(BJ)": 0.5, "ωB97M-V in C-PCM": 5.2}}, {"celsius": 80, "barrier_by_ωB97M-V_kJ_per_mol": 45.6, "log10_of_the_rate_per_second_with_1_mol_per_L_of_etchant": {"ωB97M-V": 6.1, "PBE0-D3(BJ)": 6.1, "r²SCAN-D4": 6.7, "LC-ωPBE-D3(BJ)": 2.1, "ωB97M-V in C-PCM": 6.5}}], "another_path": {"mechanism": "oxidation in several steps", "points": ["the reactants' complex", {"point": "held point 1", "what": "No lower saddle was found for this part, in which Si2–O6 forms. In its place this is the structure relaxed with Si2–O6 held apart, from which DFT falls to the bonded side when it's let go.", "force_left_on_that_bond_eV_per_ang": 0.02, "free_energy_at_25_C_kJ_per_mol": {"ωB97M-V": 32.7, "PBE0-D3(BJ)": 31.3, "r²SCAN-D4": 25.9, "LC-ωPBE-D3(BJ)": 35.7, "ωB97M-V in C-PCM": 31.9}, "energy_without_thermal_terms_by_ωB97M-V_kJ_per_mol": -42.1, "centre": "Si2", "centre's_charge": 1.17, "centre's_neighbours": [{"atoms": "Si2–Ge5", "group": "GeH₃, which leaves", "length_ang": 2.397, "bond_order": 0.94, "charge": 0.18}, {"atoms": "Si2–O1", "group": "OH", "length_ang": 1.643, "bond_order": 0.8, "charge": -0.9, "hydrogen_bonds_accepted": 1, "angle_from_the_leaving_atom": 109}, {"atoms": "Si2–F3", "group": "F", "length_ang": 1.648, "bond_order": 0.58, "charge": -0.6, "hydrogen_bonds_accepted": 0, "angle_from_the_leaving_atom": 106}, {"atoms": "Si2–Ge4", "group": "GeH₃", "length_ang": 2.399, "bond_order": 0.92, "charge": 0.16, "angle_from_the_leaving_atom": 116}, {"atoms": "Si2–O6", "group": "O(O)", "length_ang": 3.369, "bond_order": 0, "charge": -0.6, "hydrogen_bonds_accepted": 2, "angle_from_the_leaving_atom": 77}]}, {"point": "intermediate 3", "what": "an adduct", "molecules": "Ge₂SiH₈O₃F⁻ + 3 H₂O", "free_energy_at_25_C_kJ_per_mol": {"ωB97M-V": -18.5, "PBE0-D3(BJ)": -11.9, "r²SCAN-D4": -21.5, "LC-ωPBE-D3(BJ)": -6.7, "ωB97M-V in C-PCM": -33.8}, "energy_without_thermal_terms_by_ωB97M-V_kJ_per_mol": -100.1, "centre": "Si2", "centre's_charge": 1.25, "centre's_neighbours": [{"atoms": "Si2–Ge5", "group": "GeH₃, which leaves", "length_ang": 2.412, "bond_order": 0.86, "charge": 0.11}, {"atoms": "Si2–O1", "group": "OH", "length_ang": 1.683, "bond_order": 0.72, "charge": -0.93, "hydrogen_bonds_accepted": 0, "angle_from_the_leaving_atom": 117}, {"atoms": "Si2–F3", "group": "F", "length_ang": 1.751, "bond_order": 0.43, "charge": -0.67, "hydrogen_bonds_accepted": 0, "angle_from_the_leaving_atom": 90}, {"atoms": "Si2–Ge4", "group": "GeH₃", "length_ang": 2.421, "bond_order": 0.84, "charge": 0.12, "angle_from_the_leaving_atom": 123}, {"atoms": "Si2–O6", "group": "O(O)", "length_ang": 1.831, "bond_order": 0.5, "charge": -0.55, "hydrogen_bonds_accepted": 1, "angle_from_the_leaving_atom": 92}]}, {"point": "saddle 4", "what": "Between the two ends of its descents, Ge5–O6 forms, Si2–Ge5 breaks, O6–O7 breaks and H20 moves from O8 to O7.", "unstable_mode_per_cm": "378i", "that_mode_mostly_changes": ["O6–O7", "Ge5–O6"], "free_energy_at_25_C_kJ_per_mol": {"ωB97M-V": 7.1, "PBE0-D3(BJ)": 0.0, "r²SCAN-D4": -29.4, "LC-ωPBE-D3(BJ)": 31.0, "ωB97M-V in C-PCM": -9.6}, "energy_without_thermal_terms_by_ωB97M-V_kJ_per_mol": -64.9, "centre": "Si2", "centre's_charge": 1.34, "centre's_neighbours": [{"atoms": "Si2–Ge5", "group": "GeH₃, which leaves", "length_ang": 2.535, "bond_order": 0.63, "charge": 0.08}, {"atoms": "Si2–O1", "group": "OH", "length_ang": 1.662, "bond_order": 0.74, "charge": -0.94, "hydrogen_bonds_accepted": 0, "angle_from_the_leaving_atom": 93}, {"atoms": "Si2–F3", "group": "F", "length_ang": 1.724, "bond_order": 0.46, "charge": -0.62, "hydrogen_bonds_accepted": 0, "angle_from_the_leaving_atom": 166}, {"atoms": "Si2–Ge4", "group": "GeH₃", "length_ang": 2.413, "bond_order": 0.84, "charge": 0.09, "angle_from_the_leaving_atom": 95}, {"atoms": "Si2–O6", "group": "O(O)", "length_ang": 1.709, "bond_order": 0.66, "charge": -0.57, "hydrogen_bonds_accepted": 0, "angle_from_the_leaving_atom": 73}], "other_changing_bonds": [{"atoms": "Ge5–O6", "length_ang": 2.623, "bond_order": 0.13}, {"atoms": "O6–O7", "length_ang": 1.609, "bond_order": 0.83}]}, "the products' complex"], "barrier_at_25_C_kJ_per_mol": {"ωB97M-V": 43.5, "PBE0-D3(BJ)": 45.3, "r²SCAN-D4": 42.5, "LC-ωPBE-D3(BJ)": 44.2, "ωB97M-V in C-PCM": 48.6}}, "net_reaction": {"about": "That bond's reaction with the neutral reagent, between separate molecules in the continuum with no explicit water, each at 1 mol/L but for water, which is pure. The path's own products may differ from these, as by taking up water. Against eight measured equilibria, ωB97M-V's net reactions are 28 kJ/mol (109%) too favourable for the four in which HF replaces a borate's OH, and 6 (47%) off on average for the rest.", "smiles": "OO + O[Si](F)([GeH3])[GeH3] >> O + O[Si](F)([GeH3])[O][GeH3]", "free_energy_at_25_C_kJ_per_mol": {"ωB97M-V": -474.9, "PBE0-D3(BJ)": -453.7, "r²SCAN-D4": -465.8, "LC-ωPBE-D3(BJ)": -468.8, "CCSD(T)": -482.1, "ωB97M-V in C-PCM": -471.9}, "energy_without_thermal_terms_by_ωB97M-V_kJ_per_mol": -488.5}, "starts_in_the_search": 8877, "series": ["Si(GeH₃)–GeH₃, with OH or F on the centre, in which what changes is the number of F groups on the centre", "Si(GeH₃)(OH)F–GeH₃ with each etchant"], "structures_ang": {"the separate cluster": ["O -0.733 1.894 -0.470", "Si 0.083 0.459 -0.514", "F 0.905 0.418 -1.935", "Ge -1.405 -1.421 -0.550", "Ge 1.706 0.531 1.242", "H -1.538 2.001 -1.001", "H -0.617 -2.720 -0.807", "H -2.462 -1.249 -1.660", "H -2.124 -1.539 0.808", "H 0.994 0.594 2.606", "H 2.611 1.770 1.087", "H 2.579 -0.737 1.195"], "the reactants' complex": ["O 0.268 -0.593 0.985", "Si 0.446 0.985 0.810", "F 0.446 1.710 2.298", "Ge 2.595 1.526 -0.124", "Ge -1.374 2.055 -0.344", "O 0.184 -1.073 -2.170", "O 0.659 -2.018 -1.186", "O -2.158 -1.650 0.987", "O 2.350 -1.849 2.168", "O -2.468 -1.317 -1.692", "H -0.807 -1.143 -2.071", "H 3.720 0.755 0.607", "H 2.668 1.136 -1.617", "H 2.930 3.033 -0.028", "H -1.314 1.801 -1.866", "H -1.341 3.588 -0.140", "H -2.749 1.555 0.156", "H 0.558 -1.494 -0.329", "H -1.249 -1.232 1.056", "H -2.738 -1.090 1.524", "H 3.120 -1.414 1.772", "H 1.573 -1.394 1.745", "H -2.438 -1.422 -0.705", "H -2.883 -0.453 -1.837"], "saddle 1": ["O 0.273 -0.206 -1.597", "Si 0.860 -1.227 -0.401", "F 1.777 -2.139 -1.518", "Ge 2.731 -0.479 0.890", "Ge -0.536 -3.045 0.300", "O -1.592 1.400 -0.436", "O -1.030 2.737 -0.294", "O -0.217 -0.026 0.943", "O -4.187 1.651 0.162", "O 1.427 2.353 -1.591", "H -0.485 0.378 -1.342", "H 2.852 1.064 0.857", "H 4.097 -1.045 0.423", "H 2.574 -0.871 2.379", "H -1.987 -2.842 -0.202", "H -0.063 -4.425 -0.217", "H -0.619 -3.139 1.842", "H -0.158 2.663 -0.754", "H -0.936 0.669 0.405", "H -0.659 -0.452 1.692", "H -3.213 1.564 -0.044", "H -4.233 1.666 1.129", "H 2.106 2.348 -0.898", "H 1.218 1.403 -1.727"], "intermediate 1": ["O -1.874 1.080 2.200", "Si -0.830 0.558 0.979", "F -2.039 -0.752 0.599", "Ge 0.755 2.373 1.598", "Ge -1.117 1.258 -1.318", "O -0.120 -3.094 -0.063", "O -1.495 -3.094 -0.501", "O 0.338 -0.624 1.292", "O 2.578 -0.392 -0.306", "O 1.160 -1.902 -2.092", "H -2.703 0.578 2.244", "H 0.165 3.814 1.455", "H 1.313 2.367 3.060", "H 2.053 2.448 0.729", "H -2.451 2.023 -1.536", "H -0.004 2.221 -1.808", "H -1.146 0.087 -2.340", "H -1.818 -2.231 -0.139", "H 1.842 -0.417 0.352", "H 0.110 -1.531 0.990", "H 2.706 0.553 -0.485", "H 1.719 -1.290 -1.551", "H 0.360 -2.706 -0.855", "H 0.496 -1.326 -2.505"], "saddle 2": ["O 0.774 0.273 0.911", "Si 0.202 0.745 -0.574", "F -0.858 1.893 -0.063", "Ge 1.707 1.889 -2.010", "Ge 2.240 -1.747 -1.475", "O -0.823 -1.145 2.693", "O -2.086 -0.453 2.710", "O -3.067 -1.084 0.315", "O -0.899 -0.292 -1.251", "O -1.572 2.296 2.723", "H 1.531 -0.336 0.868", "H 1.412 3.409 -2.044", "H 3.151 1.683 -1.519", "H 1.577 1.333 -3.439", "H 3.208 -2.088 -0.249", "H 3.405 -1.603 -2.554", "H 1.890 -3.268 -1.817", "H -2.499 -0.715 1.834", "H -2.332 -0.847 -0.297", "H -3.186 -2.040 0.207", "H -0.263 -0.579 2.106", "H -0.466 -1.069 -1.650", "H -1.772 1.335 2.770", "H -1.275 2.411 1.805"], "intermediate 2": ["O 1.292 -1.216 -0.479", "Si 1.769 0.066 -1.371", "F 3.395 0.083 -1.412", "Ge 0.938 -0.219 -3.579", "Ge -1.637 0.923 2.854", "O -1.124 2.131 -0.130", "O -2.042 1.370 -0.940", "O 1.413 1.495 -0.676", "O -1.512 -1.176 -0.216", "O 1.401 -1.139 2.159", "H 1.394 -1.207 0.521", "H 1.380 0.954 -4.474", "H 1.460 -1.533 -4.193", "H -0.601 -0.266 -3.550", "H -2.912 0.582 3.750", "H -1.244 -0.630 2.631", "H -0.639 1.113 4.085", "H -1.565 -1.080 0.753", "H -0.556 -1.323 -0.380", "H -1.815 0.420 -0.723", "H 1.633 -1.983 2.576", "H 0.462 1.718 -0.472", "H -1.367 1.882 0.829", "H 0.478 -0.966 2.437"], "saddle 3": ["O 0.905 -1.588 -1.076", "Si 1.723 -0.188 -1.157", "F 3.314 -0.537 -1.037", "Ge 1.445 0.854 -3.284", "Ge -2.317 0.306 -0.828", "O -0.859 1.390 1.324", "O -0.138 1.613 2.742", "O 1.485 0.792 0.123", "O 0.631 -0.978 3.212", "O -0.471 -2.258 1.076", "H 0.421 -1.853 -0.236", "H 0.752 2.221 -3.133", "H 2.819 1.090 -3.948", "H 0.601 -0.020 -4.231", "H -2.771 -1.162 -1.245", "H -3.647 1.065 -1.251", "H -1.467 0.624 -2.127", "H 0.341 -0.036 3.136", "H 0.280 -1.283 4.062", "H -0.877 1.994 3.248", "H -1.294 -1.773 0.892", "H 0.575 0.990 0.466", "H -1.363 0.544 1.400", "H -0.088 -1.807 1.873"], "the products' complex": ["O 1.649 0.258 -0.459", "Si 0.320 0.957 -0.950", "F 0.508 1.558 -2.474", "Ge -0.322 2.844 0.368", "Ge -2.689 0.125 -1.645", "O -0.058 -1.581 2.677", "O -0.959 -0.075 -1.082", "O 2.212 -2.305 -0.647", "O 2.057 0.194 2.157", "O -0.456 -2.570 0.068", "H 1.920 0.256 1.163", "H -0.569 2.441 1.839", "H -1.628 3.499 -0.143", "H 0.762 3.946 0.378", "H -3.503 0.519 -0.405", "H -2.691 1.221 -2.720", "H -3.066 -1.256 -2.191", "H 2.405 -2.516 -1.572", "H 2.026 -1.315 -0.634", "H -0.714 -1.717 -0.345", "H 0.682 -0.948 2.538", "H 1.849 1.080 2.490", "H -0.224 -1.959 1.784", "H 0.490 -2.655 -0.193"], "held point 1": ["O 0.473 1.462 -1.135", "Si 1.575 0.711 -0.174", "F 3.055 1.225 -0.685", "Ge 1.655 -1.670 -0.446", "Ge 1.353 1.522 2.071", "O -1.588 -0.150 0.606", "O -1.995 1.196 0.199", "O -0.492 0.122 -3.173", "O -1.896 -1.467 -1.552", "O -1.874 -0.291 3.190", "H -2.845 -1.483 -1.744", "H 0.599 -2.380 0.419", "H 1.447 -2.076 -1.919", "H 3.049 -2.171 -0.006", "H 2.621 2.300 2.486", "H 1.182 0.342 3.047", "H 0.138 2.457 2.214", "H -1.196 1.500 -0.283", "H 0.186 -0.421 -3.603", "H 0.160 0.985 -1.968", "H -1.041 -0.520 -2.635", "H -1.799 -0.954 -0.656", "H -1.020 -0.022 3.560", "H -1.749 -0.219 2.186"], "intermediate 3": ["O 0.500 0.771 1.726", "Si -0.852 1.094 0.779", "F -1.054 2.623 1.610", "Ge -0.648 2.367 -1.269", "Ge -2.975 0.329 1.632", "O -0.667 -0.374 -0.300", "O -0.843 -1.654 0.389", "O 3.197 -1.716 -1.055", "O 0.928 -1.038 -2.371", "O 1.741 -1.701 1.222", "H 0.973 -0.067 1.543", "H 0.489 3.419 -1.150", "H -0.381 1.610 -2.595", "H -1.936 3.197 -1.523", "H -2.857 -0.409 2.995", "H -3.965 1.496 1.904", "H -3.740 -0.646 0.700", "H 0.075 -1.836 0.713", "H 3.828 -0.981 -1.083", "H 2.430 -1.422 -1.614", "H 0.336 -0.741 -1.629", "H 0.964 -0.278 -2.971", "H 2.094 -2.295 1.901", "H 2.361 -1.748 0.447"], "saddle 4": ["O 0.287 1.399 -0.236", "Si -0.619 0.337 0.665", "F 0.671 -0.752 1.010", "Ge -0.879 0.855 3.007", "Ge -2.799 1.433 -0.024", "O -1.538 -0.865 -0.131", "O -0.911 -2.338 -0.293", "O 0.306 -1.746 -2.675", "O 2.911 -1.231 -1.992", "O 2.980 1.041 -0.479", "H 1.269 1.261 -0.252", "H -1.675 2.162 3.248", "H 0.460 1.010 3.777", "H -1.669 -0.258 3.744", "H -2.722 2.960 0.301", "H -3.191 1.377 -1.530", "H -4.062 0.942 0.742", "H -0.137 -2.254 0.301", "H -0.111 -0.921 -2.965", "H -0.170 -1.992 -1.843", "H 1.968 -1.428 -2.229", "H 3.220 -2.020 -1.521", "H 3.003 0.192 -0.992", "H 3.407 0.835 0.366"]}, "run_times": ["search by a learned potential (OrbMol-v2) plus a model of solvation (24 atoms): 787 s on 32 vCPUs (AMD EPYC).", "convergence of saddles, with the descents to their ends, by B3LYP-D4 in C-PCM water, in PySCF, 5 runs (24 atoms): 577 to 1,032 s each on 8 vCPUs (AMD EPYC, Intel Xeon).", "relaxation of the lowest candidates by B3LYP-D4 in C-PCM water, in PySCF, 5 runs (24 atoms): 402 to 706 s each on 8 vCPUs (AMD EPYC, Intel Xeon).", "vibrations by B3LYP-D4 in C-PCM water, in PySCF, 12 runs (12 to 24 atoms): 107 to 930 s each on 16 vCPUs (AMD EPYC, Intel Xeon).", "def2-TZVPD single points in PySCF, in four functionals in SMD water, and in ωB97M-V also in C-PCM and a vacuum, 16 runs (3 to 24 atoms): 18 to 1,018 s each on 4 vCPUs (AMD EPYC, Intel Xeon).", "search by a learned potential (OrbMol-v2) plus a model of solvation, 5 runs (12 to 24 atoms): 94 to 795 s each on 16 vCPUs (AMD EPYC).", "relaxed scan of a bond by B3LYP-D4 in C-PCM water, in PySCF (24 atoms): 740 s on 8 vCPUs (AMD EPYC).", "relaxation of the lowest candidates by B3LYP-D4 in C-PCM water, in PySCF, 6 runs (3 to 13 atoms): 17 to 211 s each on 4 vCPUs (AMD EPYC, Intel Xeon).", "vibrations by B3LYP-D4 in C-PCM water, in PySCF, 4 runs (3 to 12 atoms): 7 to 170 s each on 4 vCPUs (AMD EPYC).", "search by a learned potential (OrbMol-v2) plus a model of solvation, with no result as it stopped with an error: 42 s on 16 vCPUs (Intel Xeon).", "search by a learned potential (OrbMol-v2) plus a model of solvation, 2 runs (3 to 4 atoms): 10 to 60 s each on 4 vCPUs (AMD EPYC)."]}